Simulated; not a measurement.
{"formula": "Y5RuAu4", "space_group": "P4/mmm", "property": "Mössbauer parameters", "of": {"nucleus": "197Au"}, "method": {"name": "r²SCAN", "program": "dft", "known_error": "Those of linear gold(I) were 11 to 38% too small, and those of square-planar gold(III) up to 1.9 mm/s off, most of all where the measured one is near zero."}, "notes": ["Spin–orbit coupling is left out, which can move the gradients at and beside Au. In our tests it moved some heavy elements' by next to nothing, and Bi's in Bi₂Se₃ by over half.", "The line was fitted to shifts from −1.47 to +2.45 mm/s, so one outside that range may be further off."], "caution": "Some of these results are doubtful; see the notes after them.", "structure": {"cell": {"a": 3.523, "c": 17.98}, "sites": [["Y", "1a", 0, 0, 0], ["Y", "2g", 0, 0, 0.2041], ["Y", "2g", 0, 0, 0.4088], ["Ru", "1d", 0.5, 0.5, 0.5], ["Au", "2h", 0.5, 0.5, 0.1008], ["Au", "2h", 0.5, 0.5, 0.3055]], "relaxed_in": "r²SCAN", "starting_structure": "a calculated one from the Alexandria database"}, "values": {"sites": {"Au1": {"isomer_shift_mm_per_s": null, "quadrupole_splitting_mm_per_s": -0.14}, "Au2": {"isomer_shift_mm_per_s": null, "quadrupole_splitting_mm_per_s": -0.54, "Vzz_1e21_V_per_m2": -5.07, "asymmetry": 0, "Vzz_axis": "along c"}}}, "ground_state": {"method": "r²SCAN", "program": "dft", "energy_above_hull_meV_per_atom": 33, "magnetic_order": "none"}, "notes_on_the_results": {"notes": ["The parameters are for atoms at rest. Velocities are for the γ ray of 77.3 keV. The splitting has the sign of eQVzz, for the ground level's tabulated quadrupole moment Q of +547 mb (Stone, IAEA, INDC(NDS)-0833, 2021). A site's number counts its element's sites in the structure's order.", "At Au1 the isomer shift comes out as +6.04 mm/s.", "At Au1, a coarser mesh of k-points changes the quadrupole splitting by 0.06 mm/s.", "So its gradient, in 10²¹ V/m², isn't given as a value: Vzz = −1.28 along c and η = 0.", "At Au2 the isomer shift comes out as +6.15 mm/s.", "By Löwdin's projections in the DFT code, Au1's d orbitals hold 9.60 electrons, and dxy + dx²−y² − (dxz + dyz)/2 − dz² is +0.01, with z along the axis of Vzz; Au2's d orbitals hold 9.60 electrons, and dxy + dx²−y² − (dxz + dyz)/2 − dz² is +0.01, with z along the axis of Vzz. These counts move charge from anions to cations, so they compare only between sites with like neighbours, and to about 0.03 electron. A positive imbalance makes Vzz more positive, but uneven p orbitals, which aren't counted, often outweigh it.", "The isomer shift is against a source in Pt, from the density at the nucleus by a straight line that is fitted to the measured shifts of 12 sites. It misses those by nearly a fifth of their range, so the shift isn't given as a value."]}, "run_times": {"this_property": ["r²SCAN single point with electric field gradients (10 atoms, 1,734 k-points): 2.2 min on 4 vCPUs (Intel Xeon).", "r²SCAN single point with electric field gradients on a coarser k-mesh as a check (10 atoms, 900 k-points): 25 s on 4 vCPUs (AMD EPYC).", "r²SCAN single point (10 atoms, 392 k-points): 19 s on 4 vCPUs (AMD EPYC).", "Together these used 12 vCPU-minutes."]}}